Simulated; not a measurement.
{"material": "4 layers of InSe, stacked as AbbA BccB CaaC AbbA", "series": ["4 layers of InSe: the stacking changes", "InSe in rhombohedral (ABC) stacking: the number of layers changes"], "method": "Plane-wave PAW DFT in VASP, with static nuclei and a dipole correction, for a free-standing stack. It's relaxed in r²SCAN+rVV10 at 380 eV and 9×9 k-points, and again in each of rev-vdW-DF2, optB86b-vdW and LDA, on that method's own lattice. The lattice is the lone layer's. HSE06-D3(BJ) gives single points on the r²SCAN+rVV10 structures, at 350 eV and 6×6 k-points. Levels are generalised Kohn–Sham ones, on the mesh and the lines of symmetry, or for HSE06 on its mesh and at the main method's edges and valleys. Spin–orbit coupling is left out unless it's named, and starts with spin were tried in r²SCAN+rVV10. Each layer's type of structure is assumed, and it may never have been made in that form. The stacking is chosen, and keeps its threefold symmetry. It needn't be the lowest. The FFT grids are set by hand, so that compared runs share them, and VASP warns wherever one is under its accurate size.", "definitions": "A stacking's letters are its planes' sites from the bottom, with capitals for the anions and a space between layers. Two layers are parallel if the sites run the same way from the first plane of each to its second. The binding energy is against the layers alone on the same lattice, per area of one interface, and a spacing is between the facing planes of atoms. The potential's step is the electrostatic potential in the vacuum above less that below, and so is positive where the dipole points up. An electron's vacuum level is that much higher below than above. The polarisation is the dipole per area, which is ε₀ times the step. The moved electrons are those that cross the middle of a gap as the layers are put together.", "known_errors": ["Against measurements, r²SCAN+rVV10's mean absolute error, as a share of their mean, is 16% for the steps of BN's and four dichalcogenides' parallel stacks of 2 to 6 layers (chiefly Wang et al., arXiv:2108.07659, and Cao et al., arXiv:2407.20303; 14 values, mostly too low; 18% in changes between like cases, with 13 of 16 the right way; mark met); 0.3% for hexagonal layers' lattice constants, against their bulk crystals' (11 values, mostly too high; 2.2% in changes between like cases, with 53 of 53 the right way; mark met); 1.6% for the distances between layers' middles, against their bulk crystals' (13 values, mostly too high; 3.4% in changes between like cases, with 67 of 67 the right way; mark met). The marks are our own, and were set beforehand.", "r²SCAN+rVV10's steps are 10% off measured ones in bilayers and 20% in thicker stacks, for BN and dichalcogenides. It puts MoS₂'s above those of WS₂, MoSe₂ and WSe₂, where the one study of all four puts it lowest.", "The LDA has no long-range dispersion. Its binding energies in an early sample of bilayers differ from r²SCAN+rVV10's by 34% (144 cases, mostly below, and 50% at worst).", "Band edges and gaps weren't checked against measurements. These methods' gaps, HSE06's included, are usually under a free layer's quasiparticle gap."], "doubts": ["Some of these results are doubtful; see the notes after them."], "layers": [{"layer": "InSe", "structure": "of GaSe's type", "r²SCAN+rVV10": {"own_lattice_constant_A": 4.005, "strain_percent": 0.0, "size_of_its_own_step_V": 0.0}}], "each_layer_against_the_one_below": ["parallel", "parallel", "parallel"], "lattice_constant_A": {"r²SCAN+rVV10": 4.005, "rev-vdW-DF2": 4.035, "optB86b-vdW": 4.022, "LDA": 3.951}, "binding_energy_meV_per_A2": {"r²SCAN+rVV10": 14.89, "LDA": 10.21}, "spacings_from_the_bottom_A": {"r²SCAN+rVV10": [3.123, 3.116, 3.123], "rev-vdW-DF2": [3.01, 3.006, 3.011], "optB86b-vdW": [3.015, 3.011, 3.015], "LDA": [2.866, 2.867, 2.867]}, "potential's_step_mV": {"r²SCAN+rVV10": -1.8, "rev-vdW-DF2": -20.2, "optB86b-vdW": -20.9, "LDA": -33.9}, "methods_agree_on_its_sign": "too small to tell in some", "polarisation_pC_per_m": {"r²SCAN+rVV10": -0.016, "rev-vdW-DF2": -0.179, "optB86b-vdW": -0.185, "LDA": -0.3}, "rise_of_the_mean_potential_at_the_atoms_from_each_layer_to_the_next_mV": {"r²SCAN+rVV10": [13.0, -0.5, -15.0], "rev-vdW-DF2": [13.0, -6.2, -27.9], "rev-vdW-DF2 with spin–orbit coupling": [13.0, -6.2, -28.0], "optB86b-vdW": [11.8, -6.5, -27.0], "LDA": [7.5, -10.7, -33.1]}, "electrons_moved_up_across_each_gap_1e12_per_cm2": {"r²SCAN+rVV10": [0.19, 0.29, 0.42]}, "gap_eV": {"r²SCAN+rVV10": 1.172, "rev-vdW-DF2": 0.595, "rev-vdW-DF2 with spin–orbit coupling": 0.576, "optB86b-vdW": 0.673, "LDA": 0.671, "HSE06": 1.505}, "valence_and_conduction_edges_against_the_vacuum_above_eV": {"r²SCAN+rVV10": [-5.72, -4.548], "rev-vdW-DF2": [-5.637, -5.042], "rev-vdW-DF2 with spin–orbit coupling": [-5.609, -5.033], "optB86b-vdW": [-5.613, -4.94], "LDA": [-5.555, -4.884], "HSE06": [-5.925, -4.42]}, "their_places": {"r²SCAN+rVV10": ["0.11 of the way from Γ to K, with 15%, 35%, 35% and 15% on the layers from the bottom", "Γ, with 18%, 30%, 31% and 21% on the layers from the bottom"], "rev-vdW-DF2 with spin–orbit coupling": ["0.15 of the way from Γ to K, with 15%, 34%, 35% and 16% on the layers from the bottom", "Γ, with 21%, 26%, 28% and 25% on the layers from the bottom"], "HSE06": ["0.11 of the way from Γ to K, with 15%, 36%, 35% and 14% on the layers from the bottom", "Γ, with 18%, 30%, 32% and 20% on the layers from the bottom"]}, "r²SCAN+rVV10_structure": {"cell_A": [[3.4685, -2.0026, 0.0], [3.4685, 2.0026, 0.0], [0.0, 0.0, 45.0]], "fractional_positions": {"Se": "0.0000 0.0000 0.1584; 0.0000 0.0000 0.2772; 0.3333 0.3333 0.3466; 0.3333 0.3333 0.4654; 0.6667 0.6667 0.5346; 0.6667 0.6667 0.6534; 0.0000 0.0000 0.7228; 0.0000 0.0000 0.8416", "In": "0.3333 0.3333 0.1868; 0.3333 0.3333 0.2488; 0.6667 0.6667 0.3750; 0.6667 0.6667 0.4369; 0.0000 0.0000 0.5630; 0.0000 0.0000 0.6250; 0.3333 0.3333 0.7512; 0.3333 0.3333 0.8132"}}, "notes_on_the_results": {"doubts": ["At HSE06's coarser settings r²SCAN+rVV10's step is 0.3 mV, in place of -1.8, so HSE06's isn't given."]}, "run_times": ["r²SCAN+rVV10 relaxation in VASP, 3 runs (4 atoms): 139 to 314 s each on 8 vCPUs (AMD EPYC, Intel Xeon).", "r²SCAN+rVV10 relaxation in VASP (16 atoms): 2,107 s on 16 vCPUs (AMD EPYC).", "r²SCAN+rVV10 single point and bands in VASP (16 atoms): 559 s on 32 vCPUs (AMD EPYC).", "rev-vdW-DF2 relaxation in VASP, 2 runs (4 atoms): 170 to 203 s each on 8 vCPUs (AMD EPYC).", "rev-vdW-DF2 relaxation in VASP (16 atoms): 432 s on 16 vCPUs (Intel Xeon).", "rev-vdW-DF2 single point and bands in VASP (16 atoms): 361 s on 16 vCPUs (AMD EPYC).", "rev-vdW-DF2 single point and bands with spin–orbit coupling in VASP (16 atoms): 1,113 s on 32 vCPUs (Intel Xeon).", "optB86b-vdW relaxation in VASP, 2 runs (4 atoms): 135 to 178 s each on 8 vCPUs (AMD EPYC).", "optB86b-vdW relaxation in VASP (16 atoms): 451 s on 16 vCPUs (AMD EPYC).", "optB86b-vdW single point and bands in VASP (16 atoms): 476 s on 16 vCPUs (AMD EPYC).", "LDA relaxation in VASP, 2 runs (4 atoms): 49 to 68 s each on 8 vCPUs (AMD EPYC).", "LDA relaxation in VASP (16 atoms): 840 s on 16 vCPUs (AMD EPYC).", "LDA single point and bands in VASP (16 atoms): 749 s on 16 vCPUs (Intel Xeon).", "r²SCAN+rVV10 single points with spin in VASP (16 atoms): 1,957 s on 16 vCPUs (AMD EPYC).", "r²SCAN+rVV10 single points of the layers, together and alone, in VASP (16 atoms): 991 s on 16 vCPUs (AMD EPYC).", "HSE06-D3(BJ) single point in VASP (16 atoms): 2,345 s on 32 vCPUs (AMD EPYC)."]}